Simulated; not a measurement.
{"formula": "Ag6F5", "space_group": "C2/m", "property": "plasma frequency and Fermi velocity", "method": {"name": "r²SCAN", "program": "The DFT code and BoltzTraP2 26.3.1", "known_error": "In our tests on 28 metals, its plasma frequencies missed the measured ones by 13% in the median and were mostly too high, most of all in the magnets Fe and FeSn, at 1.7 and 2.6 times the measured."}, "notes": ["BoltzTraP2 interpolated the bands from 402 irreducible k-points. The sums over the Fermi surface are at 300 K, without spin–orbit coupling. The plasma frequency is Drude's, unscreened. All electrons are taken to have one mean free path λ, which isn't calculated. Correlations that make electrons heavier are left out."], "structure": {"cell": {"a": 5.94, "b": 10.258, "c": 5.503, "beta": 109.35}, "sites": [["Ag", "4i", 0.2992, 0, 0.7537], ["Ag", "8j", 0.2059, 0.3593, 0.715], ["F", "2a", 0, 0, 0], ["F", "4g", 0, 0.2906, 0], ["F", "4h", 0, 0.1541, 0.5]], "relaxed_in": "r²SCAN", "starting_structure": "a calculated one from the Alexandria database"}, "values": {"plasma_frequency_eV": 2.41, "rms_fermi_velocity_1e5_m_per_s": 4.8, "resistivity_times_mean_free_path_1e-16_ohm_m2": 41.5, "lowest_plasma_frequency_eV": 1.82, "highest_plasma_frequency_eV": 2.77, "resistivity_times_mean_free_path_along_best_axis_1e-16_ohm_m2": 30.0, "resistivity_times_mean_free_path_along_worst_axis_1e-16_ohm_m2": 76.2}, "ground_state": {"method": "r²SCAN", "program": "dft", "energy_above_hull_meV_per_atom": 19, "magnetic_order": "none"}, "notes_on_the_results": {"notes": ["The plasma frequency is 2.77 eV at 9° from a, 2.54 at 9° from the normal to the ab plane and 1.82 along b, with a root mean square of 2.41. On their own k-mesh, these sums have 0.14 states per eV and atom at the Fermi level.", "The resistivity times λ is 30.0 × 10⁻¹⁶ Ω m² at 7° from the normal to the bc plane, 38.7 at 7° from c and 76.2 along b, with a harmonic mean of 41.5."]}, "run_times": {"this_property": ["r²SCAN single point with band energies, 3 runs (11 atoms, 288 k-points): from 12 s (bands at 165 k-points) to 17 s (bands at 320 k-points) on 16 vCPUs (AMD EPYC), summing to 44 s.", "BoltzTraP2, band interpolation and Boltzmann transport, 2 runs (11 atoms, 1 band): 3 s (165 irreducible k-points) and 3 s (402 irreducible k-points) on 4 vCPUs (Intel Xeon).", "Together these used 12 vCPU-minutes."]}}